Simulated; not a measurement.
{"formula": "YAl3O6", "space_group": "C2/c", "property": "Bader charges", "method": {"name": "r²SCAN, with Bader's analysis of the density", "program": "our DFT code", "known_error": "In our tests on over 100 crystals, our DFT code's and VASP's mean charges of an element differed by 0.01 e in the median, and by about 0.3 e at most, in perchlorates, where our DFT code's match a calculation with all the electrons."}, "notes": ["A Bader charge is not an oxidation state: in a salt it's usually smaller, and in an alloy it also counts how the atoms share the space.", "Our own script averages the atoms' charges, and gives any maximum of the density on a bond between two like atoms of a non-metal or metalloid to those atoms.", "The remaining notes are on the crystal's structure and ground state.", "The gap in r²SCAN is typically 20 to 30% too narrow, by our tests."], "caution": "The crystal's structure or ground state is in some doubt; see the notes after the results.", "values": {"mean_charges_e": {"Y": 2.28, "Al": 2.57, "O": -1.66}, "mean_basin_volumes_Å3": {"Y": 12.0, "Al": 3.4, "O": 14.1}}, "structure": {"cell": {"a": 9.83, "b": 8.524, "c": 5.253, "beta": 104.29}, "sites": [["Y", "4e", 0, 0.1819, 0.25], ["Al", "4e", 0, 0.5869, 0.25], ["Al", "8f", 0.2141, 0.1011, 0.7844], ["O", "8f", 0.1015, 0.4113, 0.1199], ["O", "8f", 0.1255, 0.2711, 0.6566], ["O", "8f", 0.1399, -0.0329, 0.5326]], "relaxed_in": "r²SCAN", "starting_structure": "a calculated one from the Alexandria database"}, "ground_state": {"method": "r²SCAN", "program": "our DFT code", "energy_above_hull_meV_per_atom": 42, "magnetic_order": "none"}, "notes_on_the_results": {"notes": ["The remaining notes are on the crystal's structure and ground state.", "The crystal's relaxation moved far from the starting structure."]}, "run_times": {"this_property": ["Our DFT code, r²SCAN single point with Bader charges (20 atoms, 180 k-points): 6 s on 16 vCPUs (AMD EPYC)."]}}